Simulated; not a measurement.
{"formula": "C8H16LiNO", "space_group": "P-1", "property": "Bader charges", "method": {"name": "r²SCAN+rVV10, with Bader's analysis of the density", "program": "our DFT code", "known_error": "In our tests on over 100 crystals, our DFT code's and VASP's mean charges of an element differed by 0.01 e in the median, and by about 0.3 e at most, in perchlorates, where our DFT code's match a calculation with all the electrons."}, "notes": ["Sites are numbered by element in the order of the structure's list, and are given only where an element's atoms differ by 0.05 e or more.", "A Bader charge is not an oxidation state: in a salt it's usually smaller, and in an alloy it also counts how the atoms share the space.", "Our own script averages the atoms' charges, and gives any maximum of the density on a bond between two like atoms of a non-metal or metalloid to those atoms.", "The remaining notes are on the crystal's structure and ground state.", "In a crystal of molecules, the gap in r²SCAN+rVV10 was typically 35 to 45% narrower than by G₀W₀ in our tests."], "values": {"mean_charges_e": {"Li": 0.88, "C": 0.15, "O": -1.16, "N": -1.12, "H": 0.01}, "charges_of_unlike_sites_e": {"C1": 0.33, "C2": 0.43, "C3": -0.44, "C4": 0.34, "C5": 0.47, "C6": -0.08, "C7": -0.16, "C8": 0.31, "H1": 0.01, "H2": 0.04, "H3": 0.05, "H4": 0.05, "H5": 0.0, "H6": 0.03, "H7": -0.06, "H8": 0.06, "H9": -0.04, "H10": 0.0, "H11": 0.01, "H12": 0.01, "H13": -0.01, "H14": 0.04, "H15": 0.0, "H16": 0.02}, "mean_basin_volumes_Å3": {"Li": 3.3, "C": 10.0, "O": 13.1, "N": 10.1, "H": 7.1}}, "structure": {"cell": {"a": 7.174, "b": 7.961, "c": 8.539, "alpha": 107.5, "beta": 100.18, "gamma": 92.12}, "sites": [["Li", "2i", 0.0567, 0.3575, 0.4818], ["C", "2i", 0.1046, 0.3349, 0.8261], ["C", "2i", 0.1729, 0.1142, 0.1866], ["C", "2i", 0.2447, 0.6095, 0.5463], ["C", "2i", 0.2586, 0.1298, 0.6285], ["C", "2i", 0.3002, 0.0912, 0.4538], ["C", "2i", 0.3188, 0.6189, 0.7174], ["C", "2i", 0.3355, 0.7609, 0.8577], ["C", "2i", 0.3739, 0.4444, 0.7396], ["O", "2i", 0.144, 0.1394, 0.3529], ["N", "2i", 0.2077, 0.3111, 0.6893], ["H", "2i", 0.0261, 0.7544, 0.2159], ["H", "2i", 0.0677, 0.4711, 0.8645], ["H", "2i", 0.0512, 0.1618, 0.1224], ["H", "2i", 0.1375, 0.0403, 0.625], ["H", "2i", 0.1909, 0.3096, 0.9355], ["H", "2i", 0.1794, 0.9736, 0.1222], ["H", "2i", 0.2403, 0.7374, 0.5231], ["H", "2i", 0.306, 0.1875, 0.1881], ["H", "2i", 0.312, 0.5169, 0.4548], ["H", "2i", 0.3057, 0.8918, 0.8516], ["H", "2i", 0.3157, 0.9496, 0.4008], ["H", "2i", 0.3814, 0.1031, 0.7123], ["H", "2i", 0.3824, 0.7479, 0.9811], ["H", "2i", 0.4312, 0.1662, 0.4521], ["H", "2i", 0.4443, 0.4616, 0.8694], ["H", "2i", 0.4755, 0.3937, 0.6592]], "relaxed_in": "r²SCAN+rVV10", "starting_structure": "a measured one from the Crystallography Open Database"}, "ground_state": {"method": "r²SCAN+rVV10", "program": "our DFT code", "energy_above_hull_meV_per_atom": 214, "magnetic_order": "none"}, "notes_on_the_results": {"notes": ["The basins leave out 3% of the cell, where the density is under 0.001 electrons per bohr³.", "The remaining notes are on the crystal's structure and ground state.", "Its volume ends 7% smaller than in the measured structure from which it began. The calculation leaves out thermal and zero-point expansion."]}, "run_times": {"this_property": ["Our DFT code, r²SCAN+rVV10 single point with Bader charges (54 atoms, 96 k-points): 23 s on 16 vCPUs (AMD EPYC)."]}}